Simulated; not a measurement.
{"formula": "Mg2Rh5GaSi2", "space_group": "P4/mbm", "property": "relaxed structure and formation energy", "method": {"name": "r²SCAN", "program": "dft", "known_error": "On alloys and other crystals with few anions or none in our tests, it missed measured formation enthalpies by 0.05 eV per atom and volumes by 1.5% on average. Its competing phases and elements may have used any of our builds. Put on one zero, their energies agreed within 0.13 meV per atom in nine of ten, but about one magnetic run in fifty ended in another state."}, "notes": ["A learned potential took the relaxation's first steps, and DFT finished it. No distortion of lower symmetry was looked for, except any that an order of spins or orbitals brings, so the crystal may be unstable against one.", "The hull is built from a list of measured and predicted phases of these elements, in the same method. Most of those were relaxed by a learned potential and then loosely by DFT, which in a few left the potential's cell as it was.", "In our tests the cohesive energies of 22 transition metals missed by 0.4 eV per atom on average, and a compound carries its elements' errors in proportion.", "The states at the Fermi level are averaged over about 0.1 eV.", "A label such as Rh1 counts that element's sites, in the structure's order.", "Our list of phases has no other structure of this formula, so none was compared."], "structure": {"cell": {"a": 9.546, "c": 3.191}, "sites": [["Mg", "4g", 0.1707, 0.6707, 0], ["Rh", "2c", 0, 0.5, 0.5], ["Rh", "8j", 0.0734, 0.2028, 0.5], ["Ga", "2a", 0, 0, 0], ["Si", "4g", 0.3699, 0.8699, 0]], "relaxed_in": "r²SCAN", "before_relaxation": {"source": "a calculated one from the Alexandria database", "space_group": "P4/mbm", "cell": {"a": 9.575, "c": 3.253}, "sites": [["Mg", "4g", 0.1706, 0.6706, 0], ["Rh", "2c", 0, 0.5, 0.5], ["Rh", "8j", 0.0735, 0.203, 0.5], ["Ga", "2a", 0, 0, 0], ["Si", "4g", 0.3699, 0.8699, 0]]}}, "values": {"formation_energy_eV_per_atom": -0.785, "energy_above_hull_meV_per_atom": 20, "cohesive_energy_eV_per_atom": 5.06, "band_gap_eV": 0.0, "states_at_fermi_level_per_eV_per_atom": 0.29, "unenhanced_sommerfeld_coefficient_mJ_per_K2_per_mol_of_atoms": 0.7, "density_g_per_cm3": 7.87, "volume_Å3_per_atom": 14.54, "magnetic_order": "none", "dimensions_of_bonding": 3, "is_polar": false, "nearest_neighbours_Å": {"Rh–Si": 2.32, "Rh–Ga": 2.6, "Mg–Si": 2.69}, "neighbours": {"Mg": "3 Si (1 at 2.69 and 2 at 2.90 Å), 10 Rh (2 at 2.80, 4 at 2.93 and 4 at 3.07 Å) and 2 Mg at 3.19 Å", "Rh1": "4 Si at 2.37 Å, 4 Mg at 2.80 Å and 4 Rh at 2.92 Å", "Rh2": "2 Si at 2.32 Å (87° apart), 2 Ga at 2.60 Å, 4 Rh (2 at 2.91, 1 at 2.92 and 1 at 3.02 Å) and 4 Mg (2 at 2.93 and 2 at 3.07 Å)", "Ga": "8 Rh at 2.60 Å [cube]", "Si": "6 Rh (4 at 2.32 and 2 at 2.37 Å) and 3 Mg (1 at 2.69 and 2 at 2.90 Å)"}, "shortest_distances_of_other_pairs_Å": {"Ga–Ga": 3.19, "Si–Si": 3.19, "Mg–Ga": 3.54, "Ga–Si": 3.74}, "lowest_mixture_of_other_formulas": [{"formula": "Mg2Rh4GaSi", "space_group": "P4/mmm", "share_of_atoms": 0.509, "formation_energy_eV_per_atom": -0.794, "structure_is_by_analogy": true}, {"formula": "MgRh6Si4", "space_group": "P-6m2", "share_of_atoms": 0.3, "formation_energy_eV_per_atom": -0.847, "structure_is_from": "Alexandria"}, {"formula": "MgRh3Ga2", "space_group": "P-3m1", "share_of_atoms": 0.109, "formation_energy_eV_per_atom": -0.778, "structure_is_by_analogy": true}, {"formula": "MgRhSi", "space_group": "Pnma", "share_of_atoms": 0.082, "formation_energy_eV_per_atom": -0.745, "structure_is_from": "OQMD"}], "energy_above_that_mixture_meV_per_atom": 20}, "notes_on_the_results": {"notes": ["The formation energy is relative to hcp Mg, fcc Rh, α-Ga and diamond Si.", "No lower state came from starting with parallel spins.", "Its electrons could fill whole bands, but these overlap the next by at least 0.86 eV."]}, "run_times": {"relaxation_and_ground_state": ["The learned potential PET-MAD, first guess at the structure, which DFT may not use (20 atoms): 7 s on 4 vCPUs (AMD EPYC).", "r²SCAN single point, 4 runs (20 atoms): from 22 s (108 k-points, light settings) to 52 s (108 k-points, spin-polarised, light settings) on 4 vCPUs (Intel Xeon), summing to 2.6 min.", "r²SCAN single point (20 atoms, 324 k-points): 30 s on 16 vCPUs (Intel Xeon).", "r²SCAN relaxation, 2 runs (20 atoms, 5 steps): 12 s (126 k-points) and 19 s (324 k-points) on 16 vCPUs (Intel Xeon).", "r²SCAN single point with band energies (20 atoms, 144 k-points, bands at 108 k-points): 23 s on 16 vCPUs (Intel Xeon).", "Together these used 33 vCPU-minutes."]}}